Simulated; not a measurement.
{"material": "amorphous Zn₇₄W₂₀In₆ oxide", "nominal_atomic_percent": {"In": 2.47, "O": 58.85, "W": 8.23, "Zn": 30.45}, "how_its_cells_were_made": "The learned potential PET-MAD-S 1.6 cooled 6 melts of about 98 atoms (starting temperature 2300 to 4400 K) at 51 to 96 K/ps, with its pressure corrected to DFT's, to 45% of their starting temperature, and then to 300 K in a few ps. VASP, in r²SCAN+rVV10 without spin, then relaxed each glass's atoms and volume at 0 K. Springs kept the hot anions from pairing. So fast a quench leaves more disorder than a real glass has, and the composition may really crystallise or unmix.", "cell": "Number 5 of 6. One cell's values scatter about the glass's.", "atoms_in_the_cell": {"In": 2, "O": 57, "W": 8, "Zn": 30}, "structure": {"method": "A learned potential's quench, last relaxed in r²SCAN+rVV10 by our DFT code.", "cubic_cell_side_angstrom": 10.976, "positions_angstrom": {"In": [[1.6, 5.32, 8.27], [0.69, 2.76, 5.34]], "O": [[3.58, 6.14, 8.2], [2.05, 9.61, 7.35], [4.75, 0.86, 9.57], [2.15, 2.92, 3.91], [7.02, 10.3, 7.25], [8.67, 5.04, 3.44], [1.63, 7.1, 5.81], [4.83, 2.18, 4.57], [9.19, 7.85, 0.07], [5.44, 3.78, 2.46], [4.36, 3.78, 10.4], [9.54, 6.32, 5.36], [5.0, 10.29, 3.54], [10.36, 2.03, 10.29], [10.28, 7.74, 2.89], [6.61, 9.0, 1.45], [8.73, 1.95, 1.72], [1.39, 7.36, 0.56], [10.38, 5.38, 1.42], [3.1, 2.69, 8.35], [0.23, 6.81, 8.35], [9.46, 0.19, 5.02], [10.83, 1.69, 3.43], [6.92, 5.56, 1.14], [0.69, 5.24, 3.85], [1.32, 4.46, 10.08], [7.51, 1.29, 4.02], [5.69, 3.3, 7.65], [3.94, 8.39, 5.69], [5.98, 6.93, 6.68], [2.75, 5.02, 1.74], [4.16, 0.45, 6.88], [9.1, 5.11, 9.93], [0.85, 1.3, 6.69], [4.05, 5.04, 4.99], [3.5, 9.91, 1.02], [5.15, 8.63, 8.84], [0.06, 10.25, 0.36], [6.28, 6.0, 9.32], [1.63, 0.48, 9.48], [9.57, 3.3, 5.38], [5.87, 7.0, 3.34], [1.26, 4.35, 6.53], [2.18, 10.1, 4.42], [6.77, 2.92, 10.05], [6.06, 1.19, 1.24], [9.16, 10.3, 2.45], [8.74, 8.11, 7.89], [8.32, 4.77, 7.37], [4.27, 7.0, 0.34], [6.87, 4.52, 5.09], [3.0, 7.62, 2.94], [0.01, 9.02, 5.64], [7.75, 9.02, 4.79], [10.23, 10.66, 8.36], [2.39, 1.9, 0.9], [8.54, 10.86, 10.32]], "W": [[4.72, 2.62, 9.03], [2.18, 8.84, 5.78], [8.59, 4.75, 5.64], [10.85, 0.36, 9.92], [10.23, 5.92, 3.11], [5.18, 6.94, 8.31], [9.14, 0.99, 3.16], [2.84, 6.77, 1.39]], "Zn": [[2.43, 0.8, 7.57], [5.97, 7.21, 1.26], [8.27, 9.51, 0.69], [5.97, 3.88, 0.63], [1.47, 1.93, 2.46], [3.22, 9.67, 2.87], [8.62, 6.04, 0.57], [10.75, 10.79, 6.4], [3.04, 0.39, 10.9], [4.41, 0.36, 5.04], [5.23, 10.42, 8.04], [5.93, 1.89, 2.99], [5.31, 10.47, 1.35], [2.19, 5.36, 5.19], [7.58, 0.0, 5.55], [9.62, 9.14, 4.24], [4.75, 6.83, 4.88], [9.54, 6.95, 9.24], [7.51, 4.37, 9.07], [10.54, 7.48, 6.72], [7.43, 8.3, 6.52], [10.82, 8.39, 0.93], [6.37, 8.9, 3.48], [8.37, 9.9, 8.62], [7.57, 1.43, 0.07], [10.52, 3.97, 10.37], [3.81, 3.67, 3.46], [6.61, 5.19, 3.13], [5.22, 3.59, 5.8], [2.56, 3.66, 0.25]]}}, "density": {"method": "The volume that VASP's r²SCAN+rVV10 gave after the learned potential's quench.", "known_error": "It was 4% from the measured density (root mean square) in 45 oxide glasses and dense films.", "g_per_cm3": 5.74}, "thermal_conductivity": {"method": "Calculated by the harmonic theory of Allen and Feldman, in r²SCAN+rVV10 without spin, by our plane-wave PAW DFT code. That relaxed the cell's atoms again at its volume, to 0.003 eV/Å, and found its force constants by perturbation theory, at 500 eV and Γ. They were interpolated to 4×4×4 wavevectors, with the long-ranged forces of the Born charges. A mode's diffusivity sums its couplings to the others by the heat flux, and we gave that sum's delta function a Gaussian's standard deviation of 0.92 meV, which is four spacings of the lower half of the modes. The modes have Bose–Einstein statistics, and the structure is frozen at every temperature. Anharmonicity, the long free paths of sound waves, any electrons' heat and a film's interfaces are left out.", "known_error": "It usually reads low, and it failed its check on films. For about 55 bulk oxide glasses at room temperature, it gave a median 0.8 of the measured value, and 0.65 to 1.1 for eight in ten. About a quarter of those were measured as diffusivities, which we multiplied by our own heat capacities. For 19 oxide and nitride films the median was 0.8 too, but that range was 0.5 to 1.6, and it predicted the changes between one laboratory's films no better than assuming none. In–Zn and In–Ga–Zn oxides read 0.45 to 0.75, and no oxide of Hf or Zr could be checked. Other temperatures are nearly unchecked, and the cold values can be much lower still, as Si₃N₄'s was at 100 K.", "at_300_k_w_per_m_k": 0.542, "along_x_y_and_z_at_300_k_w_per_m_k": [0.565, 0.535, 0.527], "by_temperature_w_per_m_k": {"100 K": 0.369, "150 K": 0.445, "200 K": 0.49, "250 K": 0.521, "300 K": 0.542, "400 K": 0.57, "500 K": 0.585, "600 K": 0.594}}, "dielectric_response": {"method": "Perturbation theory in r²SCAN+rVV10 by our DFT code, on a shifted 2×2×2 mesh, with the ions' part from the harmonic modes at Γ. One soft mode can dominate that part in a cell.", "known_error": "These weren't themselves checked against measurements. In 356 oxide cells both constants were a median 2% above those of a method in VASP, whose static constant erred by about 25% against measured oxides. That one was 1.6 to 1.8 times too high for five of nine films with much La or Zr, and only 0.4 to 0.6 of the four highest measured constants, those of Nb₂O₅, SrTa₂O₆, LaLuO₃ and a bismuth borate.", "electronic_dielectric_constant": 3.76, "static_dielectric_constant": 13.1, "mean_born_charges_e": {"In": 3.37, "O": -1.88, "W": 4.58, "Zn": 2.13}}, "run_times": ["r²SCAN+rVV10 relaxation, perturbation theory with a field and Allen–Feldman sums in our DFT code (97 atoms): 655 s on 16 vCPUs (AMD EPYC)."]}